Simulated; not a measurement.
{"formula": "K2(H6TeO6)(NO3)2·2H2O", "space_group": "P2_1/c", "property": "band gap under pressure", "method": {"name": "r²SCAN, from cells of slightly less and more volume with the shape and atoms relaxed, at 0 K", "program": "dft", "known_error": "In our tests of r²SCAN on nine mostly stiff crystals without moments, the gap's dE/d ln V was on average 1.0 eV from the measured one and its dE/dP 7 meV per GPa, though a soft crystal's error per GPa can be many times that."}, "notes": ["The slopes leave out spin–orbit coupling, which can change them.", "The remaining notes are on the crystal's structure and ground state.", "The gap in r²SCAN is typically 20 to 30% too narrow, by our tests."], "structure": {"cell": {"a": 6.935, "b": 7.103, "c": 13.161, "beta": 100.87}, "sites": [["K", "4e", 0.492, 0.0189, 0.1607], ["N", "4e", 0.3401, 0.0143, 0.3816], ["H", "4e", 0.0184, 0.0625, 0.8161], ["H", "4e", 0.1202, 0.0896, 0.6638], ["H", "4e", 0.0939, 0.6253, 0.1813], ["H", "4e", 0.1773, 0.1921, 0.5097], ["H", "4e", 0.2382, 0.7387, 0.4673], ["Te", "2a", 0, 0, 0], ["O", "4e", 0.0575, 0.6178, 0.6342], ["O", "4e", 0.1304, 0.5069, 0.217], ["O", "4e", 0.1422, 0.219, 0.0612], ["O", "4e", 0.2438, 0.6, 0.474], ["O", "4e", 0.2547, 0.5152, 0.9576], ["O", "4e", 0.3514, 0.177, 0.349], ["O", "4e", 0.409, 0.6213, 0.8408]], "relaxed_in": "r²SCAN", "starting_structure": "a measured one from the Crystallography Open Database"}, "values": {"gap_slope_with_pressure_meV_per_GPa": 116, "gap_slope_with_log_volume_eV": -2.53, "least_direct_gap_slope_with_log_volume_eV": -2.67, "hydrostatic_bulk_modulus_GPa": 21.8}, "ground_state": {"method": "r²SCAN", "program": "dft", "energy_above_hull_meV_per_atom": 0, "band_gap_eV": 3.94, "band_gap_with_spin_orbit_eV": 3.95, "magnetic_order": "none"}, "notes_on_the_results": {"notes": ["With 2% less and more volume (steps of 0.02 in ln V), and the shape and atoms relaxed, the pressure changes by +0.47 and −0.40 GPa, which is a bulk modulus of 21.8 GPa. Each 1% of volume changes a by 0.48%, b by 0.15% and c by 0.32%, and the angles too.", "The r²SCAN gap changes by +50 meV when squeezed and by −51 meV when stretched, so dE/d ln V is −2.53 eV and dE/dP is 116.4 meV per GPa.", "The least direct gap changes by +54 meV when squeezed and by −53 meV when stretched, so its dE/d ln V is −2.67 eV and its dE/dP is 122.9 meV per GPa."]}, "run_times": {"this_property": ["r²SCAN relaxation in a fixed cell, 7 runs (58 atoms, 72 k-points): from 30 s (3 steps) to 73 s (7 steps) on 16 vCPUs (AMD EPYC), summing to 5.9 min.", "r²SCAN single point with band energies, 3 runs (58 atoms, 18 k-points): from 20 s to 29 s (both of those: bands at 40 k-points) on 16 vCPUs (AMD EPYC), summing to 77 s.", "Together these used 1.9 vCPU-hours."]}}